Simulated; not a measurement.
{"formula": "Ac3Ga2RhO9", "space_group": "P-3m1", "property": "effective masses", "method": {"name": "r²SCAN without spin–orbit coupling or phonons, as the bare bands' conductivity masses, averaged over each edge's carriers at 300 K", "program": "The DFT code and BoltzTraP2 26.3.1"}, "notes": ["A carrier's mass is the harmonic mean over directions.", "The distance to the next band is the least at one k-point, among the states within 0.1 eV of the edge.", "Spin–orbit coupling on its heavy atoms can change the masses markedly.", "The remaining notes are on the crystal's structure and ground state.", "In our tests on compounds of Rh, Ir, Pd, Pt or Au with oxygen or a halogen, the gap in r²SCAN was typically 30 to 50% narrower than HSE06's, which may itself be too wide."], "caution": "Some of these results are doubtful; see the notes after them.", "structure": {"cell": {"a": 5.601, "c": 6.87}, "sites": [["Ga", "2d", "1/3", "2/3", 0.3397], ["Rh", "1a", 0, 0, 0], ["Ac", "1b", 0, 0, 0.5], ["Ac", "2d", "1/3", "2/3", 0.8383], ["O", "3f", 0.5, 0, 0.5], ["O", "6i", 0.17, 0.83, 0.1713]], "relaxed_in": "r²SCAN", "starting_structure": "a calculated one from the Alexandria database"}, "values": {"electron_mass_mₑ": 0.67, "electron_masses_by_direction_mₑ": {"in the ab plane": 0.61, "along c": 0.84}, "electron_density_of_states_mass_mₑ": 1.4, "effective_density_of_conduction_states_at_300_K_per_cm3": 4.3e+19, "conduction_bottom_at": "L", "distance_to_the_next_conduction_band_eV": 1.1, "hole_mass_mₑ": 4.1, "hole_masses_by_direction_mₑ": {"in the ab plane": 3.9, "along c": 4.4}, "hole_density_of_states_mass_mₑ": 12, "effective_density_of_valence_states_at_300_K_per_cm3": 1e+21, "valence_top_at": "L", "distance_to_the_next_valence_band_eV": 0.0}, "ground_state": {"method": "r²SCAN", "program": "dft", "energy_above_hull_meV_per_atom": 10, "magnetic_order": "none"}, "notes_on_the_results": {"notes": ["The gap of these bands, 1.72 eV, is well under HSE06's with spin–orbit coupling, 3.18, but HSE06 can overstate the gaps of such compounds, so either may be the nearer."], "on_the_method": {"known_error": "We have no test on bands as narrow as its holes', whose masses depend strongly on the functional, and whose real carriers often hop as small polarons."}}, "run_times": {"this_property": ["r²SCAN single point with band energies, 2 runs (15 atoms, 4×4×4 k-mesh): 31 s (bands at 38 k-points) and 38 s (bands at 53 k-points) on 4 vCPUs (Intel Xeon).", "r²SCAN single point with band energies, 4 runs (15 atoms, 4×4×4 k-mesh): from 21 s to 43 s (both of those: bands at 320 k-points) on 16 vCPUs (Intel Xeon), summing to 2.3 min.", "BoltzTraP2, band interpolation and Boltzmann transport (15 atoms, 4 bands, 540 irreducible k-points): 25 s on 4 vCPUs (AMD EPYC).", "Together these used 43 vCPU-minutes."]}}